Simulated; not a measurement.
{"formula": "Mn12O17F7", "space_group": "P1", "property": "magnetic ground state among collinear orders", "method": {"name": "r²SCAN+U (U = 1.7 eV on Mn)", "program": "dft", "known_error": "On oxides and halides with a U in our tests, it told rightly whether a magnet has a net moment or is an antiferromagnet in 158 of 184, missed measured ordered moments by 0.3 μB on average, and gave an order to 10 of 11 that really have none. Its competing phases and elements may have used any of our builds. Put on one zero, their energies agreed within 0.13 meV per atom in nine of ten, but about one magnetic run in fifty ended in another state."}, "notes": ["The moments are spins alone, and a site's is that within a sphere whose radius is about 0.4 of its atom's shortest bond.", "A label such as Mn1 counts that element's sites, in the structure's order.", "The polarisation is averaged over about 0.1 eV."], "caution": "Some of these results are doubtful; see the notes after them.", "values": {"magnetic_order": "ferromagnetic", "kind_of_order_is_decided_in_this_method": false, "net_moment_μB_per_formula_unit": 43.0, "magnetisation_T": 1.37, "site_moments_μB": {"Mn1": 2.72, "Mn2": 2.74, "Mn3": 2.75, "Mn4": 3.41, "Mn5": 3.36, "Mn6": 3.35, "Mn7": 3.35, "Mn8": 3.42, "Mn9": 3.59, "Mn10": 2.79, "Mn11": 3.1, "Mn12": 2.72, "O2": -0.04, "O3": -0.04, "O4": -0.04, "O5": -0.07, "O6": -0.16, "O7": -0.08, "O8": -0.08, "O9": -0.09, "O10": -0.08, "O11": -0.08, "O12": -0.06, "O14": -0.04, "O15": -0.04, "O16": -0.03, "O17": -0.06, "F1": 0.04, "F2": 0.05, "F3": 0.04, "F4": 0.04, "F5": 0.04, "F6": 0.03, "F7": 0.03}, "spin_polarisation_at_fermi_level_percent": 100, "whole_band_gap_of_the_insulating_spin_eV": 3.34, "list_of_orders": [{"order": "parallel spins", "energy_meV_per_magnetic_atom": 0}, {"order": "spins opposed in none of the Mn10–Mn2 pairs at 2.83 Å, all of the Mn1–Mn2 pairs at 2.86 Å, all of the Mn1–Mn12 pairs at 2.86 Å, none of the Mn12–Mn3 pairs at 2.86 Å, none of the Mn3–Mn6 pairs at 3.52 Å, none of the Mn3–Mn9 pairs at 3.52 Å and all of the Mn1–Mn5 pairs at 3.52 Å", "energy_meV_per_magnetic_atom": 6.3}, {"order": "spins opposed in none of the Mn10–Mn2 pairs at 2.83 Å, none of the Mn1–Mn2 pairs at 2.86 Å, none of the Mn1–Mn12 pairs at 2.86 Å, all of the Mn12–Mn3 pairs at 2.86 Å, all of the Mn3–Mn6 pairs at 3.52 Å, all of the Mn3–Mn9 pairs at 3.52 Å and none of the Mn1–Mn5 pairs at 3.52 Å", "energy_meV_per_magnetic_atom": 6.4}, {"order": "spins opposed in all of the Mn10–Mn2 pairs at 2.83 Å, none of the Mn1–Mn2 pairs at 2.86 Å, none of the Mn1–Mn12 pairs at 2.86 Å, none of the Mn12–Mn3 pairs at 2.86 Å, none of the Mn3–Mn6 pairs at 3.52 Å, none of the Mn3–Mn9 pairs at 3.52 Å and none of the Mn1–Mn5 pairs at 3.52 Å", "energy_meV_per_magnetic_atom": 11.2}]}, "structure": {"cell": {"a": 4.482, "b": 5.474, "c": 14.865, "alpha": 89.98, "beta": 91.76, "gamma": 90.68}, "sites": [["Mn", "1a", 0, 0, 0], ["Mn", "1a", 0.001, 0.2662, 0.8347], ["Mn", "1a", 0.002, 0.9967, 0.3315], ["Mn", "1a", 0.5248, 0.4648, 0.3398], ["Mn", "1a", 0.5248, 0.7945, 0.8461], ["Mn", "1a", 0.5252, 0.7986, 0.1762], ["Mn", "1a", 0.5294, 0.4653, 0.0115], ["Mn", "1a", 0.5383, 0.4647, 0.6788], ["Mn", "1a", 0.5528, 0.7874, 0.5065], ["Mn", "1a", 0.9896, 0.9959, 0.6724], ["Mn", "1a", 0.9977, 0.2734, 0.4964], ["Mn", "1a", 0.9978, 0.2639, 0.1658], ["O", "1a", 0.2261, 0.2529, 0.7278], ["O", "1a", 0.229, 0.0124, 0.8939], ["O", "1a", 0.2302, 0.0144, 0.2255], ["O", "1a", 0.2301, 0.2519, 0.0602], ["O", "1a", 0.2356, 0.2464, 0.393], ["O", "1a", 0.7344, 0.5187, 0.4502], ["O", "1a", 0.7348, 0.7448, 0.2856], ["O", "1a", 0.7354, 0.5204, 0.1218], ["O", "1a", 0.7375, 0.5213, 0.7915], ["O", "1a", 0.7363, 0.7428, 0.9559], ["O", "1a", 0.7517, 0.7332, 0.6246], ["O", "1a", 0.7743, 0.0342, 0.7735], ["O", "1a", 0.7785, 0.0337, 0.104], ["O", "1a", 0.7817, 0.2191, 0.6047], ["O", "1a", 0.7826, 0.2291, 0.2711], ["O", "1a", 0.7807, 0.2289, 0.9388], ["O", "1a", 0.7873, 0.0262, 0.4376], ["F", "1a", 0.2446, -0.0059, 0.5659], ["F", "1a", 0.2546, 0.7599, 0.3946], ["F", "1a", 0.2569, 0.5011, 0.2293], ["F", "1a", 0.2603, 0.4991, 0.8992], ["F", "1a", 0.2598, 0.7652, 0.0639], ["F", "1a", 0.264, 0.7647, 0.7334], ["F", "1a", 0.2743, 0.4965, 0.5629]], "relaxed_in": "r²SCAN+U (U = 1.7 eV on Mn)", "starting_structure": "a calculated one from the Materials Project"}, "ground_state": {"method": "r²SCAN+U", "program": "dft", "energy_above_hull_meV_per_atom": 62}, "notes_on_the_results": {"notes": ["By their coarse meshes of k-points, the list's energies can be several meV off.", "The pairs that F bridges at over 140° are Mn–F–Mn at 3.77 Å (141°).", "This is the lowest state found from 52 collinear starts. The list's distances and energies, per Mn, are from rougher runs with fewer k-points, on the structure relaxed from parallel spins. The list leaves out further states, from +6.9 up.", "The electrons with a U may settle in several states, and this is the lowest that a search found in this cell.", "It is a half-metal, with its gap in the minority spin.", "The crystal comes out as a metal with its U, which suits insulators: a U favours moments, and an order of charges or orbitals that would open a gap can be missed."]}}